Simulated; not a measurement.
{"formula": "Rb3OsCl8", "space_group": "P6_3mc", "property": "Mössbauer parameters", "of": {"nucleus": "189Os"}, "method": {"name": "r²SCAN+rVV10", "program": "dft", "known_error": "These runs use the DFT code's usual PAW data, as the ground state did."}, "notes": ["The parameters are for atoms at rest. Velocities are for the γ ray of 36.2 keV. The coupling is eQVzz, for the ground level's tabulated quadrupole moment Q of +860 mb (Stone, IAEA, INDC(NDS)-0833, 2021).", "The hyperfine field rests on the calculated magnetic order, leaves out its orbital and dipolar parts, which can be as large, and isn't given as a value. It has hardly been tested at this nucleus, and may be several times off.", "The isomer shift is against a source of ¹⁸⁹Ir, from the density at the nucleus by a straight line that is fitted to the measured shifts of 5 sites. So few sites, none of them in an alloy, make the known error itself unsure, and three of them are complex ions, which we calculated in salts of our own choice. We haven't compared this nucleus's calculated couplings with measured ones.", "Spin–orbit coupling is left out, which can move the gradients at and beside Os. In our tests it moved some heavy elements' by next to nothing, and Bi's in Bi₂Se₃ by over half.", "The gradients are those of the magnetic state, whose order, uneven filling of the orbitals or slight distortion can give a site a gradient or an asymmetry that the structure's symmetry forbids.", "The gradient at Os depends on how its open d shell is filled, which spin–orbit coupling, left out here, can change. In our tests on four salts of Fe with nearly degenerate d orbitals, the splittings were mostly 1.6 to 3 times too large.", "The remaining notes are on the crystal's structure and ground state.", "The ground state's two gaps alone don't show whether spin–orbit coupling has inverted the bands.", "Without a U, the gap in r²SCAN+rVV10 of a compound with moments on an open d shell can be several times too narrow.", "With spin–orbit coupling a gap in r²SCAN+rVV10 is usually too narrow, unless the bands are inverted, so it needn't be nearer the real one than the gap without.", "The magnetic orders were compared without spin–orbit coupling, which is strong on Os, and can change which is lowest.", "r²SCAN+rVV10 can choose the wrong magnetic order, or give one to a crystal that really has none."], "caution": "The crystal's structure or ground state is in some doubt; see the notes after the results.", "values": {"sites": {"Os": {"isomer_shift_mm_per_s": 0.26, "quadrupole_coupling_mm_per_s": -3.84, "Vzz_1e21_V_per_m2": -5.39, "asymmetry": 0, "Vzz_axis": "along c", "contact_hyperfine_field_T": null}}}, "structure": {"cell": {"a": 9.559, "c": 8.709}, "sites": [["Rb", "6c", 0.1525, 0.8475, 0], ["Os", "2b", "1/3", "2/3", 0.4524], ["Cl", "2a", 0, 0, 0.2537], ["Cl", "2b", "1/3", "2/3", 0.9466], ["Cl", "6c", 0.219, 0.781, 0.6067], ["Cl", "6c", 0.4478, 0.5522, 0.3022]], "relaxed_in": "r²SCAN+rVV10", "starting_structure": "a calculated one from the Alexandria database"}, "ground_state": {"method": "r²SCAN+rVV10", "program": "dft", "energy_above_hull_meV_per_atom": 41, "magnetic_order": "ferromagnetic", "kind_of_order_is_decided_in_this_method": false}, "notes_on_the_results": {"notes": ["At Os the calculation gives a contact hyperfine field of −68.2 T, counted as positive along the crystal's net spin moment.", "By Löwdin's projections in the DFT code, Os's d orbitals hold 6.16 electrons, and dxy + dx²−y² − (dxz + dyz)/2 − dz² is −0.09, with z along the axis of Vzz. These counts move charge from anions to cations, so they compare only between sites with like neighbours, and to about 0.03 electron. A positive imbalance makes Vzz more positive, but uneven p orbitals, which aren't counted, often outweigh it.", "The remaining notes are on the crystal's structure and ground state.", "The magnetic order is undecided, since the lowest states are too close to rank with confidence.", "The gap depends on the order: in r²SCAN+rVV10 and on the same k-points, another state, with opposed spins and no net moment, has a gap that is 0.05 eV wider."]}, "run_times": {"this_property": ["r²SCAN+rVV10 single point with electric field gradients (24 atoms, 96 k-points, spin-polarised): 3.6 min on 4 vCPUs (Intel Xeon).", "r²SCAN+rVV10 single point (24 atoms, 96 k-points, spin-polarised): 63 s on 16 vCPUs (Intel Xeon).", "Together these used 31 vCPU-minutes."]}}